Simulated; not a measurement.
{"formula": "GaNbO4", "space_group": "Pnc2", "property": "electric field gradients and quadrupole couplings", "method": {"name": "r²SCAN", "program": "dft", "known_error": "In our tests on 74 crystals, 83 quadrupole couplings of various elements lay typically 10% from the measured ones, and within 25% four times in five, though small ones can be far off."}, "notes": ["The gradients are for atoms at rest. Vzz is the tensor's principal value of largest size. A coupling is the size of eQVzz/h, for the isotope's tabulated quadrupole moment Q (Stone, IAEA, INDC(NDS)-0833, 2021). A site's number counts its element's sites in the structure's order.", "The remaining notes are on the crystal's structure and ground state.", "In a wide-gap oxide of Ti, V, Nb, Ta, Mo or W, the gap in r²SCAN is typically 0 to 15% below the measured edge of absorption, by our tests."], "caution": "Some of these results are doubtful; see the notes after them.", "values": {"sites": {"Ga": {"Vzz_1e21_V_per_m2": 2.72, "asymmetry": 0.96, "Vzz_axis": "along c", "isotope": "69Ga", "quadrupole_coupling_size_MHz": 11.2, "highest_NQR_line_MHz": 6.43}, "Nb": {"Vzz_1e21_V_per_m2": 12.8, "asymmetry": 0.3, "isotope": "93Nb", "quadrupole_coupling_size_MHz": 99.1, "highest_NQR_line_MHz": 16.4}, "O1": {"Vzz_1e21_V_per_m2": 5.65, "asymmetry": 0.94, "isotope": "17O", "quadrupole_coupling_size_MHz": 3.5, "highest_NQR_line_MHz": 0.934}, "O2": {"Vzz_1e21_V_per_m2": -3.79, "asymmetry": 0.39, "isotope": "17O", "quadrupole_coupling_size_MHz": 2.34, "highest_NQR_line_MHz": 0.683}}}, "structure": {"cell": {"a": 4.913, "b": 4.657, "c": 5.58}, "sites": [["Ga", "2a", 0, 0, 0], ["Nb", "2b", 0.5, 0, 0.3658], ["O", "4c", 0.1809, 0.2295, 0.2783], ["O", "4c", 0.3248, 0.7241, 0.5569]], "relaxed_in": "r²SCAN", "starting_structure": "a calculated one from the Alexandria database"}, "ground_state": {"method": "r²SCAN", "program": "dft", "energy_above_hull_meV_per_atom": 22, "magnetic_order": "none"}, "notes_on_the_results": {"notes": ["By Löwdin's projections, Ga's p orbital along the axis of Vzz holds 0.42 electrons, and the two across it 0.43 each on average. These counts move charge from anions to cations, so they compare only between sites with like neighbours, and to about 0.03 electron. In our tests an imbalance of under 0.2 electron followed the gradient poorly.", "Where the asymmetry is near 1, Vzz's sign and axis say little.", "The remaining notes are on the crystal's structure and ground state.", "The crystal lies 22 meV per atom above another structure of this formula, one from the Materials Project in space group C2/m."]}, "run_times": {"this_property": ["r²SCAN single point with electric field gradients (12 atoms, 300 k-points): 20 s on 4 vCPUs (AMD EPYC).", "r²SCAN single point (12 atoms, 300 k-points): 26 s on 4 vCPUs (AMD EPYC).", "Together these used 3.1 vCPU-minutes."]}}